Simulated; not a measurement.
{"formula": "Ba2NiIn", "space_group": "Cm", "property": "magnetic ground state among collinear orders", "method": {"name": "r²SCAN+rVV10", "program": "dft", "known_error": "On metals of V to Ni other than oxides and halides in our tests, it told rightly whether a magnet has a net moment or is an antiferromagnet in 82 of 96, made strong magnets' net moments 14% too large on average, and gave moments to 13 of 22 that have no magnetic order. Its competing phases and elements may have used any of our builds. Put on one zero, their energies agreed within 0.13 meV per atom in nine of ten, but about one magnetic run in fifty ended in another state."}, "notes": ["The moments are spins alone, and a site's is that within a sphere whose radius is about 0.4 of its atom's shortest bond."], "caution": "Some of these results are doubtful; see the notes after them.", "values": {"magnetic_order": "antiferromagnetic", "kind_of_order_is_decided_in_this_method": true, "net_moment_μB_per_formula_unit": 0.0, "site_moments_μB": {"Ni": [0.08, -0.08]}, "list_of_orders": [{"order": "the ground state's order", "energy_meV_per_magnetic_atom": -29}, {"order": "parallel spins", "energy_meV_per_magnetic_atom": 0}, {"order": "no moments", "energy_meV_per_magnetic_atom": 10.2}]}, "structure": {"cell": {"a": 7.551, "b": 4.754, "c": 9.214, "beta": 109.79}, "sites": [["Ba", "2a", 0, 0, 0], ["Ba", "2a", 0.2106, 0, 0.514], ["Ni", "2a", 0.4116, 0, 0.2573], ["In", "2a", 0.7567, 0, 0.2571]], "relaxed_in": "r²SCAN+rVV10", "starting_structure": "a calculated one from the Alexandria database"}, "ground_state": {"method": "r²SCAN+rVV10", "program": "dft", "energy_above_hull_meV_per_atom": 150}, "notes_on_the_results": {"notes": ["By their coarse meshes of k-points, the list's energies can be several meV off.", "The crystal's relaxation began in space group R3m with 4 atoms in the primitive cell, and didn't keep that symmetry.", "Spins are opposed in all of the Ni–Ni pairs at 4.46 Å and in none at 4.75 Å. The spins form alternating (100) layers, 3.6 Å apart. Only some starts reach its moments, and DFT often gives such a metal moments that the real one lacks, so this one's may not be real.", "This is the lowest state found from five collinear starts. The list's distances and energies, per Ni, are from rougher runs with fewer k-points, on the structure relaxed from parallel spins. With the two compared states relaxed and with the full k-points, this state lies 38 meV per Ni below parallel spins. Most of the moment lies outside the spheres of the atoms that count as magnetic, so these energies aren't couplings between those atoms' spins."]}}